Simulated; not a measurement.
{"formula": "K2RuCl4F2", "space_group": "C2/m", "property": "band gap", "method": {"name": "HSE06, without phonons or spin–orbit coupling", "program": "dft", "known_error": "In our one test on a magnet of a 4d or 5d metal HSE06's gap was about 2 eV wider than the measured one, and in 44 magnetic insulators of 3d metals it missed by 0.7 eV on average."}, "notes": ["Whether the gap is direct is judged in the zone of the magnetic cell, which is twice as large as the crystal's primitive cell and folds its bands.", "The remaining notes are on the crystal's structure and ground state.", "r²SCAN can choose the wrong magnetic order, or give one to a crystal that really has none."], "caution": "The crystal's structure or ground state is in some doubt; see the notes after the results.", "values": {"band_gap_eV": 2.41, "gap_type": "direct", "least_direct_gap_eV": 2.41}, "structure": {"cell": {"a": 10.804, "b": 6.932, "c": 5.502, "beta": 101.52}, "sites": [["K", "4i", 0.3314, 0, 0.6863], ["Ru", "2a", 0, 0, 0], ["Cl", "8j", 0.096, 0.2431, 0.8045], ["F", "4i", 0.1417, 0, 0.2664]], "relaxed_in": "r²SCAN", "starting_structure": "a calculated one from the Alexandria database"}, "ground_state": {"method": "r²SCAN", "program": "dft", "energy_above_hull_meV_per_atom": 15, "band_gap_eV": 0.92, "magnetic_order": "antiferromagnetic"}, "notes_on_the_results": {"notes": ["The remaining notes are on the crystal's structure and ground state.", "The ground state leaves out spin–orbit coupling, which is strong on Ru, and can change or remove the moments, and with them the order and any gap."]}, "run_times": {"this_property": ["HSE06 single point with band energies (18 atoms, 18 k-points, bands at 5 k-points, spin-polarised): 57 s on 16 vCPUs (Intel Xeon)."]}}